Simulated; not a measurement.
{"formula": "AgTaTeO6", "space_group": "P-31c", "property": "electronic permittivity and Born charges", "method": {"name": "HSE06 perturbation theory, with the ions held, on the structure from r²SCAN", "program": "dft", "known_error": "In our tests of HSE06 on 19 crystals without moments, the electronic permittivity was typically 2% from the measured one, and at worst 35% too low."}, "notes": ["The indices and the reflectance, at normal incidence, hold well below the gap and above the vibrations, and the polarisability is by Clausius and Mossotti's relation. A single permittivity is a mean over directions, and the single index and the reflectance follow from the mean electronic permittivity. The principal indices are listed lowest first, and the birefringence is their spread.", "Tensors have x along a and y in the plane of a and b, and a Born tensor is that of the atom at its site's listed position, with a row for each direction of the field.", "The structure's stability wasn't tested in HSE06.", "The values leave out spin–orbit coupling.", "The remaining notes are on the crystal's structure and ground state.", "r²SCAN puts Cu's and Ag's filled d levels too high, so such a compound's gap is typically 0.8 to 1.5 eV too narrow, and can close."], "caution": "Some of these results are doubtful; see the notes after them.", "structure": {"cell": {"a": 5.292, "c": 10.195}, "sites": [["Ag", "2b", 0, 0, 0], ["Ta", "2c", "1/3", "2/3", 0.25], ["Te", "2d", "2/3", "1/3", 0.25], ["O", "12i", 0.0089, 0.3876, 0.6446]], "relaxed_in": "r²SCAN", "starting_structure": "a calculated one from the Alexandria database"}, "values": {"electronic_permittivity": 3.9, "refractive_index": 1.98, "principal_refractive_indices": [1.785, 2.065, 2.065], "birefringence": 0.28, "reflectance_below_the_gap": 0.108, "electronic_polarisability_Å3_per_formula_unit": 14.5, "electronic_permittivity_tensor": [[4.26, 0, 0], [0, 4.26, 0], [0, 0, 3.19]], "born_charges_e": [{"site": "Ag", "mean": 1.49, "tensor": [[1.42, 0.04, 0], [-0.04, 1.42, 0], [0, 0, 1.62]]}, {"site": "Ta", "mean": 5.87, "tensor": [[6.96, 0, 0], [0, 6.96, 0], [0, 0, 3.67]]}, {"site": "Te", "mean": 4.98, "tensor": [[5.98, 0, 0], [0, 5.98, 0], [0, 0, 2.96]]}, {"site": "O", "mean": -2.05, "tensor": [[-3.12, -0.69, 0.51], [-0.61, -1.66, -0.17], [0.39, -0.25, -1.38]]}]}, "ground_state": {"method": "r²SCAN", "program": "dft", "energy_above_hull_meV_per_atom": 36, "magnetic_order": "none"}, "notes_on_the_results": {"notes": ["Where the gap without exact exchange is narrow or closed, as it is here, HSE06's electronic permittivity can be far off."]}, "run_times": {"this_property": ["HSE06 single point (18 atoms, 48 k-points): 36 s on 16 vCPUs (Intel Xeon).", "HSE06 DFPT permittivity and Born charges with their ground state (18 atoms, 48 k-points, further k-points of its own for the field's response): 1.9 min on 32 vCPUs (Intel Xeon).", "Together these used 72 vCPU-minutes."]}}